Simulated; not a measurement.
{"formula": "K3Zn2F9", "space_group": "P-3m1", "property": "orbital make-up of the electronic states", "method": {"name": "r²SCAN, with Löwdin's projections of the states", "program": "our DFT code", "known_error": "In our tests on 61 crystals, our DFT code and VASP agreed within 0.05 eV on a centre and 1 point on a share nine times in ten, but another choice of orbitals often changes a share by 10 to 60% of itself, and typically moves a centre by 0.1 eV, or by 0.3 for an early metal's d and 0.7 for a metal's p."}, "notes": ["Our DFT code projects the states on free atoms' orbitals, made orthogonal by Löwdin's method, and our own script averages over energy, so counts and shares are approximate.", "A shell's centre is the mean energy of the middle 80% of its filled states, over all its element's atoms, and its marks are the means around their 10% and 90% points. Its count includes its share of the bonds, so a formally empty shell has one too.", "What a shell has below the lowest energy that is counted, as in the 2s bands of N, O and F, is left out, so its count can be short.", "In our tests against measurement (in arXiv:1505.05245 and arXiv:2007.11150), r²SCAN put the d states of Zn and Cd 1.6 to 3.2 eV too high.", "Energies are from the Fermi level, and states are counted down to −12 eV, or −17 for K 3p and Zn 3d. A shell may have gaps between its marks, so its centre is a mean and needn't be a level. Weight in a distant band can pull a mark far out, and the centre too.", "Densities of states are of both spins, and are converged to about 5%, except beside narrow peaks and in dips. Those at the Fermi level are averaged over about 0.1 eV, so beside a steep edge they take in its tail.", "The empty d shell of K isn't projected on, though those of Ca, Sr and Ba are. So the other atoms' figures take in part of that weight, and can read up to about a fifth higher than they would beside one of those three.", "The rest of the states lies in shells that aren't named, such as most elements' outer s, or in no orbital, as between the atoms. Most metals' empty p shells aren't projected on, so their neighbours' counts and shares take in part of that weight.", "The remaining notes are on the crystal's structure and ground state.", "Without a U, r²SCAN can turn an insulating oxide or halide with moments into a metal.", "r²SCAN can give a metal moments that are too large, or that the real one lacks, and can choose the wrong order."], "caution": "The crystal's structure or ground state is in some doubt; see the notes after the results.", "values": {"filled_shells": {"K 3p": {"electrons_per_atom": 6.0, "centre_eV": -9.74, "lower_mark_eV": -9.9, "upper_mark_eV": -9.6}, "Zn 3d": {"electrons_per_atom": 9.7, "centre_eV": -4.7, "lower_mark_eV": -5.8, "upper_mark_eV": -1.9}, "F 2p": {"electrons_per_atom": 5.7, "centre_eV": -1.88, "lower_mark_eV": -4.5, "upper_mark_eV": -0.8}}, "states_at_the_fermi_level_per_eV_per_atom": 0.35, "mean_states_per_eV_per_atom_in_ranges_from_the_fermi_level": {"−1.5 to 0 eV": 1.23, "−0.3 to 0 eV": 0.34, "0 to 0.3 eV": 0.2, "0 to 1.5 eV": 0.098}, "shares_at_the_fermi_level_percent": {"F 2p": 82, "Zn 3d": 17, "the rest": 1}, "states_at_the_fermi_level_per_eV_per_atom_of_its_element": {"Zn 3d": 0.41, "F 2p": 0.45}}, "structure": {"cell": {"a": 5.636, "c": 7.218}, "sites": [["K", "1a", 0, 0, 0], ["K", "2d", "1/3", "2/3", 0.3652], ["Zn", "2d", "1/3", "2/3", 0.842], ["F", "3e", 0.5, 0, 0], ["F", "6i", 0.1738, 0.8262, 0.6938]], "relaxed_in": "r²SCAN", "starting_structure": "a calculated one from the Alexandria database"}, "ground_state": {"method": "r²SCAN", "program": "our DFT code", "energy_above_hull_meV_per_atom": 37, "magnetic_order": "ferromagnetic", "kind_of_order_is_decided_in_this_method": false}, "notes_on_the_results": {"notes": ["Within 1.5 eV of the Fermi level the density of states, per eV and atom and averaged over about 0.1 eV, is highest (2.20) at −1.20 eV. It stays above half of that from −1.73 to −0.73 eV, which reaches beyond those 1.5 eV. Within 1.5 eV of the Fermi level it is lowest (0.000) at the upper end of that range.", "The remaining notes are on the crystal's structure and ground state.", "The magnetic order is undecided, since the lowest states are too close to rank with confidence.", "The Zn ions lie on a symmetry axis and, by a rough count from the net moment, may have their d level partly filled. Uniform strains that split it led to no clearly lower state, but no run started from a Jahn–Teller distortion that alternates from ion to ion. So r²SCAN could have missed a gap that needs such a distortion, or an order of the orbitals or charges."]}, "run_times": {"this_property": ["Our DFT code, r²SCAN single point with density of states (14 atoms, 245 k-points, 1,764-point k-mesh for the density of states, spin-polarised): 38 s on 16 vCPUs (Intel Xeon)."]}}